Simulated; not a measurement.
{"film": "amorphous In–Ga–Zn oxide (In:Ga:Zn = 2:1:1)", "defect": "an oxygen vacancy", "method": "Plane-wave PAW DFT in VASP 6.6.1, with the potentials In_d, Ga_d_GW, Zn, O and H, at 450 eV, in a periodic amorphous cell of about 72 metal atoms, made self-consistent at the one k-point (¼, ¼, ¼). Each run begins with a rough one in PBEsol, which in a charged cell gives a BRMIX warning, as it starts from neutral atoms. Every run is a single point at a structure that r²SCAN relaxed in our DFT code, in a cell that a learned potential had quenched. A defect's structure is a minimum from a search about one site. It needn't be the lowest there, nor its charge the stable one. The cell has one defect for about 100 O, and a uniform background cancels any charge. Its O are matched to the perfect film's by the least movement, which also names any vacant site, and a distance from the defect is from the nearest of that site and its H. The O K edge is the absorption of X-rays by one O's 1s electron, in the dipole approximation, as the mean of three polarisations. The cell is made self-consistent, without spin, with a whole 1s electron or half of one taken from that O and from the cell, in the meta-GGA r²SCAN or LAK. With that density held, the empty levels are found at four special k-points. A line's energy is its level, plus the cost in total energy of the whole hole in the same functional, plus one constant for each method, which puts crystalline ZnO's highest peak at 537.6 eV, the median of seven published spectra, which span 1.1 eV. Lines are Gaussians, 1 eV wide at half height, and there are no vibrations or excitations of a second electron. Everything is for 528 to 548 eV. The edge is where the cross-section first reaches 0.25 Mb, the mean energy is weighted by it, and a peak is a maximum that stands out by 3% of the highest. An initial-state shift is the depth of r²SCAN's 1s level with no hole, less the mean in the perfect cell. For that, the levels of the half of the atoms that lie furthest from the defect are aligned with the perfect cell's. The O is the hydroxyl's, or at a vacancy the one within 4 Å whose level the vacancy changes most, up or down. It's compared with the O at the same site of the perfect film. A film's spectrum would be the mean over all its O. The initial-state shifts aren't corrected for the charged defect's periodic images or background. In, Ga and Zn count as bonded to O within 2.65, 2.35 and 2.5 Å, and to H within 2.45, 2.2 and 2.25, and H to O within 1.3.", "film's_making": "The film is modelled by 8 cubic, periodic and stoichiometric cells of 171 atoms, with no surface and no hydrogen of their own. A learned potential cooled each from a melt, at 10 K/ps from 1,900 to 700 K, at no pressure. r²SCAN relaxed the cells to zero pressure, though a cube keeps a shear stress of about 1 GPa, and aged them: it put a vacancy (neutral, and +2) or a proton at each O, or a hydride beside each metal atom, relaxed, undid that and relaxed again, and kept any form that was over 0.04 eV lower with no O–O or metal–metal bond. A wider search can still find lower ones. A sputtered or ALD film isn't made so, and its structure may differ.", "known_errors": "At three sites in r²SCAN with a whole hole, a 3×3×3 mesh in place of the four k-points changed the cross-section by 1% on average, and moved the edge and peaks by at most 0.1 eV, though a faint peak can come or go. No larger cell was tried, and no second code has repeated a spectrum.", "lab_check": "Six measured peaks of crystalline β-Ga₂O₃, In₂O₃ and Mg(OH)₂ were compared with our nearest ones. On the scale that we had fixed beforehand, from the highest peaks of ZnO and MgO, r²SCAN's with a whole hole were 1.0 eV off on average, or 30% of the peaks' spacing, which misses our bar of 15%. That matched different peaks of MgO, so after seeing the spectra we set the scale here on ZnO alone. On it the miss is 0.5 eV (15%) with a whole hole in either functional, which is no fresh test. Half a hole does as well on the oxides, but gives no separate first peak in the hydroxide. The heights weren't checked, and we found no measured spectrum of a film like these or of a defect.", "series": "O K edges: oxygen vacancies in amorphous In–Ga–Zn oxide (In:Ga:Zn = 2:1:1)", "cell": {"name": "cell 5, site 77", "atoms_with_no_defect": "In36 Ga18 Zn18 O99", "side_Å": 13.19, "film's_density_g/cm³": 6.1}, "charge": "+2", "metals_about_the_vacant_site_in_the_perfect_film": "In3", "atoms_within_4_Å_of_the_defect_or_described_below,_by_their_numbers_in_this_cell,_xyz_in_Å": "the vacant site: 0.00 0.00 0.00; In 16: 0.75 2.10 -0.17; O 104: 1.20 -1.53 1.16; In 2: -2.30 0.17 0.86; O 128: -1.34 2.16 0.21; O 129: -2.24 0.03 -1.38; Ga 44: 0.24 -0.69 2.58; O 112: -1.49 -1.62 1.57; Zn 65: -0.40 -2.66 0.38; O 158: 2.53 1.12 0.26; O 89: -1.00 0.80 2.47; Zn 57: 2.64 -0.99 -0.07; O 83: 0.79 1.91 -2.23; O 163: 2.29 -1.46 -1.90; O 137: -0.68 -2.93 -1.49; In 4: -1.53 -1.53 -2.73; In 13: 2.11 0.33 -2.81; O 135: 0.11 -0.29 -3.63; In 27: -2.38 2.33 -1.60; Zn 66: 2.74 1.25 2.32; O 94: 1.74 0.03 3.40", "about_this_form": ["The film doesn't go back once this defect is undone, so its changes include a lasting rearrangement."], "O": "atom 128", "is": "the most changed O within 4 Å", "neighbours_(and_how_many_O_each_metal_has)": "In at 2.09 Å (5 O), In at 2.13 Å (4 O), In at 2.29 Å (6 O), In at 2.30 Å (6 O)", "from_the_defect_Å": 2.55, "in_the_perfect_film": "In at 2.07 Å (5 O), In at 2.13 Å (6 O), In at 2.24 Å (6 O), In at 2.29 Å (5 O)", "moved_from_there_Å": 0.22, "initial-state_shift_in_r²SCAN_eV": 0.92, "of_which_the_change_from_the_perfect_film_eV": 0.65, "absorption_in_the_perfect_film": {"cross-section_in_Mb_at_every_0.5_eV_from_528_eV": {"r²SCAN, whole hole": "0.00 0.00 0.00 0.00 0.00 0.03 0.08 0.20 0.50 0.90 1.09 1.04 0.91 0.76 0.59 0.46 0.39 0.38 0.44 0.55 0.69 0.80 0.78 0.67 0.64 0.65 0.61 0.55 0.51 0.49 0.49 0.48 0.44 0.38 0.32 0.29 0.28 0.28 0.27 0.27 0.28", "r²SCAN, half a hole": "0.00 0.00 0.00 0.00 0.02 0.06 0.13 0.29 0.55 0.86 1.07 1.13 1.09 0.94 0.73 0.55 0.45 0.45 0.52 0.64 0.79 0.87 0.83 0.79 0.81 0.83 0.78 0.70 0.65 0.63 0.60 0.58 0.53 0.46 0.40 0.36 0.33 0.32 0.31 0.32 0.33", "LAK, whole hole": "0.00 0.00 0.00 0.00 0.01 0.03 0.09 0.22 0.54 0.91 1.04 0.98 0.87 0.73 0.56 0.43 0.36 0.36 0.44 0.53 0.66 0.77 0.74 0.64 0.62 0.64 0.61 0.55 0.50 0.48 0.49 0.48 0.43 0.36 0.31 0.28 0.28 0.27 0.26 0.26 0.28"}, "peaks_in_eV_(and_Mb)": {"r²SCAN, whole hole": "533.1 (1.09), 538.7 (0.81)", "r²SCAN, half a hole": "533.5 (1.13), 538.5 (0.87), 540.4 (0.83)", "LAK, whole hole": "533.0 (1.04), 538.6 (0.78)"}, "edge_eV": {"r²SCAN, whole hole": 531.62, "r²SCAN, half a hole": 531.4, "LAK, whole hole": 531.56}, "mean_energy_eV": {"r²SCAN, whole hole": 538.4, "r²SCAN, half a hole": 538.55, "LAK, whole hole": 538.39}}, "absorption_with_the_defect": {"cross-section_in_Mb_at_every_0.5_eV_from_528_eV": {"r²SCAN, whole hole": "0.00 0.00 0.00 0.00 0.01 0.05 0.14 0.39 0.85 1.11 1.00 0.88 0.85 0.71 0.59 0.51 0.44 0.38 0.37 0.46 0.58 0.71 0.71 0.59 0.51 0.50 0.51 0.51 0.51 0.50 0.47 0.45 0.45 0.41 0.40 0.38 0.34 0.32 0.31 0.32 0.32", "r²SCAN, half a hole": "0.00 0.00 0.00 0.00 0.02 0.08 0.21 0.52 0.93 1.10 1.04 1.06 1.03 0.89 0.76 0.63 0.51 0.43 0.47 0.56 0.74 0.85 0.76 0.67 0.63 0.63 0.63 0.63 0.63 0.59 0.55 0.53 0.49 0.49 0.49 0.44 0.40 0.36 0.37 0.38 0.38", "LAK, whole hole": "0.00 0.00 0.00 0.00 0.02 0.07 0.18 0.47 0.89 1.04 0.91 0.83 0.82 0.69 0.56 0.46 0.41 0.36 0.37 0.46 0.55 0.68 0.69 0.56 0.48 0.49 0.50 0.49 0.50 0.50 0.47 0.46 0.44 0.40 0.38 0.36 0.33 0.31 0.30 0.32 0.32"}, "peaks_in_eV_(and_Mb)": {"r²SCAN, whole hole": "532.5 (1.11), 538.7 (0.74)", "r²SCAN, half a hole": "532.5 (1.10), 538.4 (0.85)", "LAK, whole hole": "532.4 (1.04), 538.7 (0.71)"}, "edge_eV": {"r²SCAN, whole hole": 531.28, "r²SCAN, half a hole": 531.09, "LAK, whole hole": 531.17}, "mean_energy_eV": {"r²SCAN, whole hole": 538.31, "r²SCAN, half a hole": 538.33, "LAK, whole hole": 538.28}}, "change_from_the_perfect_film_eV": {"edge": {"r²SCAN, whole hole": -0.33, "r²SCAN, half a hole": -0.31, "LAK, whole hole": -0.39}, "mean energy": {"r²SCAN, whole hole": -0.09, "r²SCAN, half a hole": -0.21, "LAK, whole hole": -0.11}}, "run_times": ["r²SCAN ground state, with core levels and field gradients, in VASP, 2 runs (170 to 171 atoms): 646 to 950 s each on 16 vCPUs (AMD EPYC, Intel Xeon).", "r²SCAN single point with a core hole, and its absorption at that density, in VASP, 2 runs (170 to 171 atoms): 2,306 to 2,627 s each on 16 vCPUs (AMD EPYC, Intel Xeon).", "r²SCAN single point with half a core hole, and its absorption at that density, in VASP, 2 runs (170 to 171 atoms): 2,383 to 3,354 s each on 16 vCPUs (AMD EPYC).", "LAK single point with a core hole, and its absorption at that density, in VASP, 2 runs (170 to 171 atoms): 2,307 to 2,713 s each on 16 vCPUs (Intel Xeon).", "LAK ground state, with core levels and field gradients, in VASP, 2 runs (170 to 171 atoms): 784 to 912 s each on 16 vCPUs (Intel Xeon)."]}